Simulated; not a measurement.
{"formula": "YMgZn10", "space_group": "Pmmm", "property": "relaxed structure and formation energy", "method": {"name": "r²SCAN", "program": "dft", "known_error": "On alloys and other crystals with few anions or none in our tests, it missed measured formation enthalpies by 0.05 eV per atom and volumes by 1.5% on average. Its competing phases and elements may have used any of our builds. Put on one zero, their energies agreed within 0.13 meV per atom in nine of ten, but about one magnetic run in fifty ended in another state."}, "notes": ["A learned potential took the relaxation's first steps, and DFT finished it. No distortion of lower symmetry was looked for, except any that an order of spins or orbitals brings, so the crystal may be unstable against one.", "The hull is built from a list of measured and predicted phases of these elements, in the same method. Most of those were relaxed by a learned potential and then loosely by DFT, which in a few left the potential's cell as it was.", "In our tests the cohesive energies of 22 transition metals missed by 0.4 eV per atom on average, and a compound carries its elements' errors in proportion.", "The states at the Fermi level are averaged over about 0.1 eV.", "A label such as Zn1 counts that element's sites, in the structure's order.", "The formation energy is relative to hcp Y (ferromagnetic in r²SCAN, unlike the real metal; the moments lower that metal by about 40 meV per Y atom), hcp Mg and hcp Zn.", "Our list of phases has no other structure of this formula, so none was compared."], "structure": {"cell": {"a": 4.192, "b": 5.137, "c": 9.048}, "sites": [["Y", "1a", 0, 0, 0], ["Mg", "1g", 0, 0.5, 0.5], ["Zn", "1d", 0.5, 0, 0.5], ["Zn", "1f", 0.5, 0.5, 0], ["Zn", "2q", 0, 0, 0.3437], ["Zn", "2r", 0, 0.5, 0.185], ["Zn", "4v", 0.5, 0.2434, 0.2427]], "relaxed_in": "r²SCAN", "before_relaxation": {"source": "a calculated one from the Alexandria database", "space_group": "Pmmm", "cell": {"a": 4.267, "b": 5.213, "c": 9.141}, "sites": [["Y", "1a", 0, 0, 0], ["Mg", "1g", 0, 0.5, 0.5], ["Zn", "1d", 0.5, 0, 0.5], ["Zn", "1f", 0.5, 0.5, 0], ["Zn", "2q", 0, 0, 0.3434], ["Zn", "2r", 0, 0.5, 0.1822], ["Zn", "4v", 0.5, 0.2435, 0.2422]]}}, "values": {"formation_energy_eV_per_atom": -0.202, "energy_above_hull_meV_per_atom": 56, "cohesive_energy_eV_per_atom": 1.91, "band_gap_eV": 0.0, "states_at_fermi_level_per_eV_per_atom": 0.25, "unenhanced_sommerfeld_coefficient_mJ_per_K2_per_mol_of_atoms": 0.6, "density_g_per_cm3": 6.54, "volume_Å3_per_atom": 16.24, "magnetic_order": "none", "dimensions_of_bonding": 3, "is_polar": false, "nearest_neighbours_Å": {"Zn–Zn": 2.5, "Mg–Zn": 2.85, "Y–Zn": 3.07}, "neighbours": {"Y": "18 Zn at 3.07 to 3.32 Å", "Mg": "18 Zn (6 at 2.85 to 2.93 and 12 at 3.32 to 3.40 Å)", "Zn1": "8 Zn (4 at 2.53 and 4 at 2.64 Å) and 4 Mg at 3.32 Å [distorted icosahedron]", "Zn2": "8 Zn (4 at 2.56 and 4 at 2.68 Å) and 4 Y at 3.32 Å [distorted icosahedron]", "Zn3": "9 Zn at 2.53 to 2.94 Å, 2 Mg at 2.93 Å and 1 Y at 3.11 Å", "Zn4": "8 Zn (4 at 2.53, 2 at 2.68 and 2 at 2.94 Å), 1 Mg at 2.85 Å and 2 Y at 3.07 Å", "Zn5": "8 Zn at 2.50 to 2.64 Å, 2 Y at 3.28 Å and 2 Mg at 3.40 Å [distorted icosahedron]"}, "lowest_mixture_of_other_formulas": [{"formula": "Y2Zn17", "space_group": "R-3m", "share_of_atoms": 0.528, "formation_energy_eV_per_atom": -0.283, "structure_is_from": "the Materials Project"}, {"formula": "Y2MgZn16", "space_group": "R3m", "share_of_atoms": 0.264, "formation_energy_eV_per_atom": -0.28, "structure_is_from": "Alexandria"}, {"formula": "MgZn2", "space_group": "P6_3/mmc", "share_of_atoms": 0.208, "formation_energy_eV_per_atom": -0.165, "structure_is_from": "the Materials Project"}], "energy_above_that_mixture_meV_per_atom": 56}, "notes_on_the_results": {"notes": ["No lower state came from starting with parallel spins."]}, "run_times": {"relaxation_and_ground_state": ["The learned potential PET-MAD, first guess at the structure, which DFT may not use (12 atoms): 8 s on 4 vCPUs (Intel Xeon).", "r²SCAN single point, 5 runs (12 atoms): from 14 s (168 k-points, light settings) to 34 s (448 k-points) on 4 vCPUs (AMD EPYC), summing to 1.7 min.", "r²SCAN relaxation, 2 runs (12 atoms): 13 s (180 k-points, 5 steps) and 15 s (448 k-points, 4 steps) on 16 vCPUs (AMD EPYC).", "r²SCAN single point with band energies (12 atoms, 252 k-points, bands at 210 k-points): 14 s on 16 vCPUs (AMD EPYC).", "Together these used 18 vCPU-minutes."]}}